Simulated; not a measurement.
{"formula": "Ag2SnTe2Se", "space_group": "Cmc2_1", "property": "refractive index and optical absorption", "method": {"name": "r²SCAN+rVV10 by independent particles, moved to HSE06's gap, without excitons, local fields, phonons or spin–orbit coupling", "program": "dft", "known_error": "In our tests on 54 crystals with direct gaps over 1.2 eV, it missed the refractive index measured below the gap by 3% on average, while Abbe numbers were about a quarter too high, and absorption near the edge was often only half the measured."}, "notes": ["The onsets share the error of HSE06's gap. In our tests on 80 compounds of Cu or Ag, HSE06 missed the measured gap by 0.35 eV on average, and was usually too narrow.", "The remaining notes are on the crystal's structure and ground state.", "The ground state's two gaps alone don't show whether spin–orbit coupling has inverted the bands.", "r²SCAN+rVV10 puts Cu's and Ag's filled d levels too high, so such a compound's gap is typically 0.6 to 1.1 eV too narrow, and can close."], "caution": "Some of these results are doubtful; see the notes after them.", "values": {"refractive_index_at_long_wavelengths": 3.39, "electronic_permittivity": 11.5, "refractive_index_at_589_nm": 3.23, "refractive_index_at_589_nm_by_polarisation": {"along a": 3.17, "along b": 2.94, "along c": 3.55}, "birefringence_at_long_wavelengths": 0.174, "birefringence_at_589_nm": 0.612, "abbe_number": null, "onset_of_direct_absorption_at_1_per_μm_eV": 0.6, "onset_above_band_gap_eV": 0.07, "onset_of_direct_absorption_at_10_per_μm_eV": 1.27, "direct_absorption_at_589_nm_per_μm": 21, "efficiency_of_an_ideal_solar_cell_0.5_μm_thick_by_direct_absorption_percent": 15.8}, "structure": {"cell": {"a": 13.449, "b": 7.629, "c": 7.246}, "sites": [["Ag", "8b", 0.1559, 0.1683, 0], ["Sn", "4a", 0, 0.3402, 0.494], ["Te", "8b", 0.1681, 0.1746, 0.379], ["Se", "4a", 0, 0.3385, 0.8631]], "relaxed_in": "r²SCAN+rVV10", "starting_structure": "a calculated one from the Alexandria database"}, "ground_state": {"method": "r²SCAN+rVV10", "program": "dft", "energy_above_hull_meV_per_atom": 58, "magnetic_order": "none"}, "notes_on_the_results": {"notes": ["Every transition is moved up by 0.35 eV, which makes the least direct gap 0.54 eV, as in HSE06. That is also its band gap.", "The transition across r²SCAN+rVV10's least direct gap, at Γ, is allowed: its Kane energy 2|p|²/m is 1.24 eV, as a mean over polarisations (0.00 along a, 3.7 along b and 0.00 along c). Another strong transition lies only 0.13 eV higher, and isn't counted.", "Some polarisation reaches 1 per μm at 0.55 eV, and at 0.76 eV all of them do, a spread of 0.21 eV. By axis, it is first reached at 0.76 eV along a, 0.55 eV along b and 0.64 eV along c.", "Up to 8 eV, the mean ε₂, smoothed, has 5 peaks, of which the lowest in energy and the most prominent are 7.3 at 1.5 eV, 7.1 at 2.4 eV, 8.6 at 3.9 eV and 9.0 at 5.7 eV.", "Light of 589 nm lies above the direct gap, so the index there is the real part of a complex one, which we haven't tested and which can change fast with the wavelength. The mean index doesn't rise from 656 nm to 486, where it is 3.09 and 2.77, so it has no Abbe number.", "Sunlight (AM1.5G) offers 65.5 mA/cm² above the band gap of 0.54 eV, of which a film 500 nm thick on a mirror, with no reflection at its front, absorbs 62.8. With only the radiative loss of a perfect absorber with that gap, a film's efficiency would be 15.8%. That is as uncertain as the absorption near the edge.", "The shift exceeds the gap that it corrects, so the strength of the absorption near the edge is uncertain. If p, d or f levels of Te form a band edge, spin–orbit coupling mixes them, which can shrink the spread between polarisations.", "Spin–orbit coupling, which is left out, narrows the least direct gap by 0.17 eV, and may move the onsets by as much. A solar cell's efficiency could be far from this one.", "Spin–orbit coupling may invert these bands, which would make this spectrum's edge false."]}, "run_times": {"this_property": ["HSE06 single point with band energies, 2 runs (12 atoms, 48 k-points, bands at 4 k-points): 67 s to 3.1 min each on 16 vCPUs (AMD EPYC).", "HSE06 single point (12 atoms, 48 k-points): 9.0 min on 16 vCPUs (AMD EPYC 7R43).", "r²SCAN+rVV10 single point with independent-particle optics, 2 runs (12 atoms, 96 k-points): 71 s (1 k-point for the optics, 17 empty bands) and 46 min (65 empty bands) on 4 vCPUs (AMD EPYC).", "Together these used 6.7 vCPU-hours."]}}